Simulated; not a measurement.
{"formula": "AgBiS2", "space_group": "R-3m", "property": "point defect", "of": {"defect": "interstitial H"}, "method": {"name": "r²SCAN supercell at one k-point, searched from several starting structures in PBEsol, corrected for its size, and set against HSE06's band edges", "program": "VASP 6.6.1, with our DFT code for the band edges and the permittivity, and pydefect 0.10.1 for the correction", "known_error": "Hydrogen's levels were 0.07 eV from measured ones on average in eight semiconductors; formation energies were 0.5 eV off for Schottky and Frenkel pairs, nearly all in halides, and a like calculation of neutral oxygen vacancies was 0.8 eV off."}, "notes": ["Charges from +1 to −1 were calculated, in a supercell of 48 atoms whose images lie 10.5 Å apart. There, at one mean-value k-point, away from Γ, VASP relaxed eleven defect structures with PBEsol, and then, with r²SCAN, the best at each charge that the defect held. A relaxation stops, often at its first step in the second functional, once it is predicted to gain under 4 meV more in the first or 8 meV in the second, and that gain is counted. One that runs out of steps may have up to 50 meV left. The size correction (after Kumagai and Oba) uses a static permittivity of 34 to 116 by axis.", "H₂ is taken as no richer than at 1000 K and 1 bar, and all else is at 0 K. Steam and hydrogen's other gaseous compounds are counted only as solids at 0 K, so in a crystal that hydrogen reduces easily the true formation energy is higher.", "Only its likeliest places were calculated, so a lower one may have been missed. Only the nearest neighbours are listed, so longer bonds may be left out.", "The remaining notes are on the crystal's structure and ground state.", "A measured crystal that otherwise matches it is reported with a distortion to a lower symmetry, which the calculated one lacks.", "A real form can lie above another if it is made at high pressure or temperature. DFT can also misrank two forms, as r²SCAN puts rutile above anatase, and hcp Co above bcc.", "r²SCAN puts Cu's and Ag's filled d levels too high, so such a compound's gap is typically 0.6 to 1.1 eV too narrow, and can close.", "With spin–orbit coupling a gap in r²SCAN is usually too narrow, so it needn't be nearer the real one than the gap without."], "structure": {"cell": {"a": 4.027, "c": 19.014}, "sites": [["Ag", "3a", 0, 0, 0], ["Bi", "3b", 0, 0, 0.5], ["S", "6c", 0, 0, 0.2524]], "relaxed_in": "r²SCAN", "starting_structure": "a measured one from the Crystallography Open Database"}, "values": {"host_band_gap_eV": 1.11, "stable_charges": [1, -1], "transition_levels": [{"charges": "+1/-1", "above_valence_band_eV": 0.96, "below_conduction_band_eV": 0.15}], "formation_energy_with_fermi_level_at_valence_band_top_eV": {"+1": 0.73, "-1": 2.65}, "formation_energy_with_fermi_level_in_mid_gap_eV": 1.29, "growth_for_these_energies": {"favours_the_defect": "most", "chemical_potentials_from_elements_at_0_K_eV": {"H": -0.71}, "in_equilibrium_with": ["H₂ gas at 1000 K and 1 bar"]}}, "ground_state": {"method": "r²SCAN", "program": "our DFT code", "energy_above_hull_meV_per_atom": 10, "magnetic_order": "none"}, "notes_on_the_results": {"notes": ["Aligned by the mean electrostatic potential, HSE06's valence-band top lies 0.33 eV below r²SCAN's, and its conduction-band bottom level with r²SCAN's, whose gap is 0.77 eV with the supercell's settings. These values leave out spin–orbit coupling, which narrows the ground state's gap by 0.42 eV. Unless it is said below, a deep level stays put while those edges move, so its depth changes by that edge's shift.", "The level (+1/−1) takes more than one electron at once (negative U), and there the charge 0 lies 0.15 eV higher by a hydrogen-like estimate.", "At a charge of +1, it has 1 S at 1.41 Å. At a charge of −1, it has 1 Ag at 1.80 Å and 1 Bi at 2.13 Å.", "The remaining notes are on the crystal's structure and ground state.", "The crystal's relaxation began in space group P-3m1 with 12 atoms in the primitive cell, and ended within 0.03 Å of the higher symmetry of space group R-3m.", "The crystal lies 10 meV per atom above another structure of this formula, one from our own calculations in space group P3_121."]}, "run_times": {"this_property": ["Our DFT code, r²SCAN single point (4 atoms, 108 k-points): 5 s on 4 vCPUs (AMD EPYC).", "Our DFT code, HSE06 single point with band energies (4 atoms, 196 k-points, bands at 6 k-points): 70 s on 16 vCPUs (AMD EPYC).", "Our DFT code, HSE06 single point (4 atoms, 196 k-points): 15 s on 16 vCPUs (AMD EPYC).", "Our DFT code, r²SCAN single point with band energies (4 atoms, 196 k-points, bands at 4 k-points): 6 s on 4 vCPUs (AMD EPYC).", "Our DFT code, r²SCAN DFPT Γ-point phonons, permittivity and Born charges with their ground state (4 atoms, 196 k-points, 784-point k-mesh for the density and further k-points of its own for the field's response): 71 s on 4 vCPUs (AMD EPYC).", "Our DFT code, r²SCAN DFPT Γ-point phonons with their ground state (4 atoms, 864 k-points): 16 s on 16 vCPUs (AMD EPYC).", "pydefect, finite-size charge corrections, 11 runs: 2 s each on 4 vCPUs, summing to 22 s.", "Its runs, timed or not, include those on the perfect crystal, and any on an element, but not those behind its hull of competing phases."]}}